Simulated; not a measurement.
{"material": "β-Al₀.₅In₀.₅GaO₃/β-Al₁.₂₅In₀.₅Ga₀.₂₅O₃ on β-Al₀.₂₅In₀.₂₅Ga₁.₅O₃(−201)", "family": "junctions of β-Ga₂O₃'s alloys", "design": {"substrate": "beta-Al0.25In0.25Ga1.5O3", "face": "-201", "first": "beta-Al0.5In0.5GaO3", "second": "beta-Al1.25In0.5Ga0.25O3"}, "junction": "β-Al₀.₅In₀.₅GaO₃/β-Al₁.₂₅In₀.₅Ga₀.₂₅O₃ on β-Al₀.₂₅In₀.₂₅Ga₁.₅O₃(−201)", "structure": "β-gallia", "substrate": "β-Al₀.₂₅In₀.₂₅Ga₁.₅O₃", "face": "(−201)", "method": {"program": "dft", "version": "0.2.0 for most permittivities and relaxations of superlattices", "settings": "PAW at 520 eV. Each layer is relaxed in r²SCAN as a strained bulk crystal. Its band edges are those of a dielectric-dependent hybrid, which is PBE0 with its share of exact exchange set once to the inverse of the layer's electronic permittivity in r²SCAN. r²SCAN adds the shifts from a finer k-mesh and from spin–orbit coupling. The potentials at the atoms of an r²SCAN superlattice line up the two layers, whose middles are held while the interfaces relax, and the barriers are the mean of its two interfaces'."}, "check_against_measurements": {"summary": "The barrier for electrons was compared with 10 measured junctions of β-(Al,Ga)₂O₃ on β-Ga₂O₃ (Bhuiyan et al., 2020, 2021 and 2023; Wakabayashi et al., 2018), each a valence offset from photoemission plus measured gaps, with up to 52% Al, which was rounded to eighths. Its mean error was 0.07 eV in a value and 0.12 eV in a change between two junctions, but nine of the ten come from one laboratory and are uncertain by 0.15 to 0.2 eV, and four are on (100), which isn't offered here since its calculated value depends by up to 0.2 eV on where the alloy's cell is cut. The barrier for holes, on which the type of alignment rests, failed its check, and the face's effect, alloys with In or more Al, other substrates and the gaps are unchecked.", "properties": {"barrier for electrons": {"bar": "met", "least_change_taken_as_resolved": "0.2 eV"}}, "failed": {"barrier for holes": "an error in a change of 0.133 eV, against a bar of 0.06 and 0.125 for predicting no change"}}, "warnings": "An alloy is one small ordered cell, the interfaces are undoped, and the atoms don't vibrate. Whether a layer could be grown, or would relax its strain, separate or take another structure, is untested.", "definitions": "The barrier for electrons is the second layer's conduction edge less the first's, and that for holes is the first's valence edge less the second's. Of the four methods, the last is the result, and the only one that the check against measurements speaks of. The substrate only sets the lattice in the plane. Strain is positive under tension, against a lattice that in an alloy is interpolated linearly between calculated ones.", "barriers_from_the_first_layer_into_the_second_eV": {"r²SCAN": {"electrons": 0.466, "holes": 0.098}, "HSE06": {"electrons": 0.425, "holes": 0.135}, "dielectric-dependent hybrid": {"electrons": 0.507, "holes": 0.309}, "that hybrid with spin–orbit coupling": {"electrons": 0.508, "holes": 0.309}}, "calculated_alignment": "straddling (type I)", "layers": [{"material": "β-Al₀.₅In₀.₅GaO₃", "is_an_ordered_model_of_an_alloy": true, "strains_along_the_cell_vectors_in_the_plane_percent": [-1.27, -0.97], "principal_strains_in_the_plane_percent": [-1.27, -0.97], "strain_along_the_growth_percent": 1.16, "mean_bonds_A": {"In–O": 2.135, "Al–O": 1.965, "Ga–O in tetrahedra": 1.845}, "electronic_permittivity_r2scan": 3.63, "share_of_exact_exchange": 0.276, "orbitals_of_the_edges_r2scan": {"valence": {"O 2p": 0.985, "Ga 3d": 0.01}, "conduction": {"O 2s": 0.279, "O 2p": 0.088, "In 5s": 0.229, "In 5p": 0.013, "Al 3s": 0.074, "Ga 4s": 0.308, "Ga 4p": 0.007}}, "gap_eV": {"r²SCAN": 2.697, "HSE06": 3.773, "dielectric-dependent hybrid": 4.753, "that hybrid with spin–orbit coupling": 4.755}, "structure_before_relaxing_A": {"symbols": ["O", "O", "O", "O", "O", "O", "O", "O", "O", "O", "O", "O", "In", "Al", "In", "Al", "Ga", "Ga", "Ga", "Ga"], "cell": [[14.927203, 0.0, 0.0], [0.0, 3.07, 0.0], [3.493764, 0.0, 4.762644]], "positions": [[3.340553, 0.0, 1.033494], [10.804154, 1.535, 1.033494], [13.232842, 0.0, 1.047782], [5.769241, 1.535, 1.047782], [8.32974, 0.0, 1.262101], [15.793341, 1.535, 1.262101], [10.091227, 0.0, 3.500543], [2.627625, 1.535, 3.500543], [5.188124, 0.0, 3.714862], [12.651726, 1.535, 3.714862], [15.080414, 0.0, 3.72915], [7.616812, 1.535, 3.72915], [5.096212, 0.0, 0.028576], [12.559813, 1.535, 0.028576], [13.324755, 0.0, 4.734068], [5.861154, 1.535, 4.734068], [14.928854, 0.0, 1.833618], [7.465252, 1.535, 1.833618], [3.492113, 0.0, 2.929026], [10.955714, 1.535, 2.929026]]}, "structure_after_relaxing_A": {"symbols": ["O", "O", "O", "O", "O", "O", "O", "O", "O", "O", "O", "O", "In", "Al", "In", "Al", "Ga", "Ga", "Ga", "Ga"], "cell": [[14.927203, 0.0, 0.0], [0.0, 3.07, 0.0], [3.483012, 0.0, 4.785317]], "positions": [[3.146419, 0.0, 1.084705], [11.034854, 1.535, 1.011625], [13.333563, -0.0, 0.919942], [5.724728, 1.535, 1.224275], [8.239465, 0.0, 1.365396], [15.775519, 1.535, 1.251645], [10.17075, -0.0, 3.419922], [2.634696, 1.535, 3.533672], [5.076652, 0.0, 3.865375], [12.685486, 1.535, 3.561042], [15.263795, -0.0, 3.700612], [7.37536, 1.535, 3.773692], [5.03477, -0.0, 0.006584], [12.708178, 1.535, -0.034849], [13.375445, 0.0, 4.778733], [5.702037, 1.535, 4.820166], [14.949597, -0.0, 1.835459], [7.380035, 1.535, 1.928859], [3.460617, 0.0, 2.949858], [11.03018, 1.535, 2.856458]]}}, {"material": "β-Al₁.₂₅In₀.₅Ga₀.₂₅O₃", "is_an_ordered_model_of_an_alloy": true, "strains_along_the_cell_vectors_in_the_plane_percent": [0.11, 0.59], "principal_strains_in_the_plane_percent": [0.11, 0.59], "strain_along_the_growth_percent": -0.03, "mean_bonds_A": {"In–O": 2.14, "Al–O": 1.976, "Al–O in tetrahedra": 1.785, "Ga–O in tetrahedra": 1.826}, "electronic_permittivity_r2scan": 3.33, "share_of_exact_exchange": 0.3, "orbitals_of_the_edges_r2scan": {"valence": {"O 2p": 0.969, "Al 3p": 0.019}, "conduction": {"O 2s": 0.272, "O 2p": 0.114, "In 5s": 0.269, "In 5p": 0.021, "Al 3s": 0.173, "Al 3p": 0.009, "Ga 4s": 0.142}}, "gap_eV": {"r²SCAN": 3.261, "HSE06": 4.333, "dielectric-dependent hybrid": 5.57, "that hybrid with spin–orbit coupling": 5.571}, "structure_before_relaxing_A": {"symbols": ["O", "O", "O", "O", "O", "O", "O", "O", "O", "O", "O", "O", "In", "Al", "In", "Al", "Al", "Al", "Al", "Ga"], "cell": [[14.927203, 0.0, 0.0], [0.0, 3.07, 0.0], [3.420869, 0.0, 4.663811]], "positions": [[3.324735, 0.0, 1.012047], [10.788336, 1.535, 1.012047], [13.216805, 0.0, 1.026038], [5.753204, 1.535, 1.026038], [8.310423, 0.0, 1.23591], [15.774024, 1.535, 1.23591], [10.037649, 0.0, 3.427901], [2.574047, 1.535, 3.427901], [5.131266, 0.0, 3.637772], [12.594867, 1.535, 3.637772], [15.023337, 0.0, 3.651764], [7.559735, 1.535, 3.651764], [5.095774, 0.0, 0.027983], [12.559376, 1.535, 0.027983], [13.252297, 0.0, 4.635828], [5.788696, 1.535, 4.635828], [14.900789, 0.0, 1.795567], [7.437188, 1.535, 1.795567], [3.447282, 0.0, 2.868243], [10.910884, 1.535, 2.868243]]}, "structure_after_relaxing_A": {"symbols": ["O", "O", "O", "O", "O", "O", "O", "O", "O", "O", "O", "O", "In", "Al", "In", "Al", "Al", "Al", "Al", "Ga"], "cell": [[14.927203, 0.0, 0.0], [0.0, 3.07, 0.0], [3.466293, 0.0, 4.672383]], "positions": [[3.129373, -0.0, 1.105972], [11.088739, 1.535, 1.000772], [13.421478, -0.0, 0.898593], [5.805605, 1.535, 1.140414], [8.174517, -0.0, 1.374405], [15.728545, 1.535, 1.252474], [10.135881, -0.0, 3.32785], [2.668778, 1.535, 3.407817], [4.971405, -0.0, 3.761304], [12.671485, 1.535, 3.529167], [15.267497, 0.0, 3.56225], [7.309296, 1.535, 3.631209], [4.991923, 0.0, 0.007086], [12.750303, 1.535, -0.042513], [13.38908, 0.0, 4.71096], [5.642661, 1.535, 4.689765], [14.988284, 0.0, 1.765106], [7.38007, 1.535, 1.851666], [3.400903, -0.0, 2.905783], [11.019133, 1.535, 2.843751]]}}], "superlattice": {"thicknesses_A": {"β-Al₀.₅In₀.₅GaO₃": 14.4, "β-Al₁.₂₅In₀.₅Ga₀.₂₅O₃": 14.0}, "atoms_held": [1, 4, 7, 10, 13, 16, 19, 22, 25, 28, 31, 34, 37, 40, 43, 46, 49, 52, 55, 58, 61, 64, 67, 70, 73, 76, 79, 82, 85, 88, 91, 94, 97, 100, 103, 106, 109, 112, 115, 118], "structure_before_relaxing_A": {"symbols": ["O", "O", "O", "O", "O", "O", "O", "O", "O", "O", "O", "O", "O", "O", "O", "O", "O", "O", "O", "O", "O", "O", "O", "O", "O", "O", "O", "O", "O", "O", "O", "O", "O", "O", "O", "O", "In", "In", "In", "Al", "Al", "Al", "In", "In", "In", "Al", "Al", "Al", "Ga", "Ga", "Ga", "Ga", "Ga", "Ga", "Ga", "Ga", "Ga", "Ga", "Ga", "Ga", "O", "O", "O", "O", "O", "O", "O", "O", "O", "O", "O", "O", "O", "O", "O", "O", "O", "O", "O", "O", "O", "O", "O", "O", "O", "O", "O", "O", "O", "O", "O", "O", "O", "O", "O", "O", "In", "In", "In", "Al", "Al", "Al", "In", "In", "In", "Al", "Al", "Al", "Al", "Al", "Al", "Al", "Al", "Al", "Al", "Al", "Al", "Ga", "Ga", "Ga"], "cell": [[14.927203, 0.0, 0.0], [0.0, 3.07, 0.0], [5.920712, 0.0, 28.3731]], "positions": [[3.146419, 0.0, 1.084705], [6.629431, 0.0, 5.870022], [10.112443, 0.0, 10.655339], [11.034854, 1.535, 1.011625], [14.517866, 1.535, 5.796942], [3.073675, 1.535, 10.582259], [13.333563, 0.0, 0.919942], [1.889372, 0.0, 5.705259], [5.372384, 0.0, 10.490576], [5.724728, 1.535, 1.224275], [9.20774, 1.535, 6.009592], [12.690752, 1.535, 10.794909], [8.239465, 0.0, 1.365396], [11.722477, 0.0, 6.150713], [15.205489, 0.0, 10.93603], [0.848316, 1.535, 1.251645], [4.331328, 1.535, 6.036962], [7.81434, 1.535, 10.822279], [10.17075, 0.0, 3.419922], [13.653762, 0.0, 8.205239], [17.136774, 0.0, 12.990556], [2.634696, 1.535, 3.533672], [6.117708, 1.535, 8.318989], [9.60072, 1.535, 13.104306], [5.076652, 0.0, 3.865375], [8.559664, 0.0, 8.650692], [12.042676, 0.0, 13.436009], [12.685486, 1.535, 3.561042], [16.168498, 1.535, 8.346359], [4.724307, 1.535, 13.131676], [15.263795, 0.0, 3.700612], [3.819604, 0.0, 8.485929], [7.302616, 0.0, 13.271246], [7.37536, 1.535, 3.773692], [10.858372, 1.535, 8.559009], [14.341384, 1.535, 13.344326], [5.03477, 0.0, 0.006584], [8.517782, 0.0, 4.791901], [12.000794, 0.0, 9.577218], [18.62889, 1.535, 28.338251], [1.263987, 1.535, 4.750468], [4.746999, 1.535, 9.535785], [13.375445, 0.0, 4.778733], [16.858457, 0.0, 9.56405], [5.414266, 0.0, 14.349367], [5.702037, 1.535, 4.820166], [9.185049, 1.535, 9.605483], [12.668061, 1.535, 14.3908], [14.949597, 0.0, 1.835459], [3.505406, 0.0, 6.620776], [6.988418, 0.0, 11.406093], [7.380035, 1.535, 1.928859], [10.863047, 1.535, 6.714176], [14.346059, 1.535, 11.499493], [3.460617, 0.0, 2.949858], [6.943629, 0.0, 7.735175], [10.426641, 0.0, 12.520492], [11.03018, 1.535, 2.856458], [14.513192, 1.535, 7.641775], [3.069001, 1.535, 12.427092], [13.578409, 0.0, 15.461923], [17.044702, 0.0, 20.134306], [5.583792, 0.0, 24.806689], [6.610572, 1.535, 15.356723], [10.076865, 1.535, 20.029106], [13.543158, 1.535, 24.701489], [8.943311, 0.0, 15.254544], [12.409604, 0.0, 19.926927], [15.875897, 0.0, 24.59931], [16.254641, 1.535, 15.496365], [4.793731, 1.535, 20.168748], [8.260024, 1.535, 24.841131], [3.69635, 0.0, 15.730356], [7.162643, 0.0, 20.402739], [10.628936, 0.0, 25.075122], [11.250378, 1.535, 15.608425], [14.716671, 1.535, 20.280808], [18.182964, 1.535, 24.953191], [5.657714, 0.0, 17.683801], [9.124007, 0.0, 22.356184], [12.5903, 0.0, 27.028567], [13.117814, 1.535, 17.763768], [16.584107, 1.535, 22.436151], [20.0504, 1.535, 27.108534], [15.420441, 0.0, 18.117255], [18.886734, 0.0, 22.789638], [7.425824, 0.0, 27.462021], [8.193318, 1.535, 17.885118], [11.659611, 1.535, 22.557501], [15.125904, 1.535, 27.229884], [10.78933, 0.0, 17.918201], [14.255623, 0.0, 22.590584], [17.721916, 0.0, 27.262967], [17.758332, 1.535, 17.98716], [6.297422, 1.535, 22.659543], [9.763715, 1.535, 27.331926], [15.440959, 0.0, 14.363037], [3.980049, 0.0, 19.03542], [7.446342, 0.0, 23.707803], [8.272136, 1.535, 14.313438], [11.738429, 1.535, 18.985821], [15.204722, 1.535, 23.658204], [8.910913, 0.0, 19.066911], [12.377206, 0.0, 23.739294], [9.922787, 0.0, 0.038577], [16.091697, 1.535, 19.045716], [19.55799, 1.535, 23.718099], [2.176368, 1.535, 0.017382], [10.510117, 0.0, 16.121057], [13.97641, 0.0, 20.79344], [17.442703, 0.0, 25.465823], [17.829106, 1.535, 16.207617], [6.368196, 1.535, 20.88], [9.834489, 1.535, 25.552383], [13.849939, 0.0, 17.261734], [17.316232, 0.0, 21.934117], [5.855322, 0.0, 26.6065], [6.540966, 1.535, 17.199702], [10.007259, 1.535, 21.872085], [13.473552, 1.535, 26.544468]]}, "structure_after_relaxing_A": {"symbols": ["O", "O", "O", "O", "O", "O", "O", "O", "O", "O", "O", "O", "O", "O", "O", "O", "O", "O", "O", "O", "O", "O", "O", "O", "O", "O", "O", "O", "O", "O", "O", "O", "O", "O", "O", "O", "In", "In", "In", "Al", "Al", "Al", "In", "In", "In", "Al", "Al", "Al", "Ga", "Ga", "Ga", "Ga", "Ga", "Ga", "Ga", "Ga", "Ga", "Ga", "Ga", "Ga", "O", "O", "O", "O", "O", "O", "O", "O", "O", "O", "O", "O", "O", "O", "O", "O", "O", "O", "O", "O", "O", "O", "O", "O", "O", "O", "O", "O", "O", "O", "O", "O", "O", "O", "O", "O", "In", "In", "In", "Al", "Al", "Al", "In", "In", "In", "Al", "Al", "Al", "Al", "Al", "Al", "Al", "Al", "Al", "Al", "Al", "Al", "Ga", "Ga", "Ga"], "cell": [[14.927203, 0.0, 0.0], [0.0, 3.07, 0.0], [5.920712, 0.0, 28.3731]], "positions": [[3.123776, 0.0, 1.069934], [6.629431, 0.0, 5.870022], [10.113651, 0.0, 10.649769], [11.071744, 1.535, 1.025604], [14.517866, 1.535, 5.796942], [3.075296, 1.535, 10.577426], [13.355904, 0.0, 0.901961], [1.889372, 0.0, 5.705259], [5.374415, 0.0, 10.494573], [5.710101, 1.535, 1.208361], [9.20774, 1.535, 6.009592], [12.683284, 1.535, 10.804281], [8.237635, 0.0, 1.37393], [11.722477, 0.0, 6.150713], [15.191516, 0.0, 10.928457], [0.850204, 1.535, 1.262324], [4.331328, 1.535, 6.036962], [7.814712, 1.535, 10.81893], [10.178001, 0.0, 3.42155], [13.653762, 0.0, 8.205239], [17.114022, 0.0, 12.960505], [2.632327, 1.535, 3.528409], [6.117708, 1.535, 8.318989], [9.599481, 1.535, 13.084145], [5.072187, 0.0, 3.858675], [8.559664, 0.0, 8.650692], [12.033043, 0.0, 13.453747], [12.699959, 1.535, 3.562442], [16.168498, 1.535, 8.346359], [4.699362, 1.535, 13.152836], [15.265717, 0.0, 3.706149], [3.819604, 0.0, 8.485929], [7.303893, 0.0, 13.272082], [7.372624, 1.535, 3.771381], [10.858372, 1.535, 8.559009], [14.329452, 1.535, 13.356013], [4.990044, 0.0, -4.1e-05], [8.517782, 0.0, 4.791901], [12.002579, 0.0, 9.579628], [18.652053, 1.535, 28.326749], [1.263987, 1.535, 4.750468], [4.748425, 1.535, 9.538937], [13.379054, 0.0, 4.786905], [16.858457, 0.0, 9.56405], [5.407601, 0.0, 14.354553], [5.699293, 1.535, 4.818325], [9.185049, 1.535, 9.605483], [12.657774, 1.535, 14.404063], [14.957407, 0.0, 1.844975], [3.505406, 0.0, 6.620776], [6.993568, 0.0, 11.410183], [7.363657, 1.535, 1.924392], [10.863047, 1.535, 6.714176], [14.341768, 1.535, 11.508593], [3.454607, 0.0, 2.939353], [6.943629, 0.0, 7.735175], [10.428088, 0.0, 12.512867], [11.042424, 1.535, 2.871831], [14.513192, 1.535, 7.641775], [3.053909, 1.535, 12.423315], [13.598176, 0.0, 15.475389], [17.044702, 0.0, 20.134306], [5.58312, 0.0, 24.811548], [6.572545, 1.535, 15.344375], [10.076865, 1.535, 20.029106], [13.53998, 1.535, 24.707599], [8.922072, 0.0, 15.268848], [12.409604, 0.0, 19.926927], [15.873189, 0.0, 24.595345], [16.270012, 1.535, 15.510414], [4.793731, 1.535, 20.168748], [8.270477, 1.535, 24.830633], [3.701396, 0.0, 15.72606], [7.162643, 0.0, 20.402739], [10.642374, 0.0, 25.079213], [11.247277, 1.535, 15.599273], [14.716671, 1.535, 20.280808], [18.181643, 1.535, 24.955773], [5.653736, 0.0, 17.68703], [9.124007, 0.0, 22.356184], [12.611071, 0.0, 27.061771], [13.119456, 1.535, 17.768022], [16.584107, 1.535, 22.436151], [20.048131, 1.535, 27.123976], [15.424763, 0.0, 18.12331], [18.886734, 0.0, 22.789638], [7.432512, 0.0, 27.445791], [8.180927, 1.535, 17.882803], [11.659611, 1.535, 22.557501], [15.148501, 1.535, 27.211374], [10.787283, 0.0, 17.913328], [14.255623, 0.0, 22.590584], [17.718233, 0.0, 27.262468], [17.762097, 1.535, 17.988658], [6.297422, 1.535, 22.659543], [9.774203, 1.535, 27.319808], [15.483111, 0.0, 14.368346], [3.980049, 0.0, 19.03542], [7.445415, 0.0, 23.706471], [8.249005, 1.535, 14.323527], [11.738429, 1.535, 18.985821], [15.203436, 1.535, 23.65505], [8.907225, 0.0, 19.058864], [12.377206, 0.0, 23.739294], [9.928704, 0.0, 0.035304], [16.094646, 1.535, 19.047563], [19.55799, 1.535, 23.718099], [2.183975, 1.535, 0.005181], [10.500603, 0.0, 16.113468], [13.97641, 0.0, 20.79344], [17.437456, 0.0, 25.462306], [17.844654, 1.535, 16.211532], [6.368196, 1.535, 20.88], [9.841602, 1.535, 25.543469], [13.855218, 0.0, 17.27098], [17.316232, 0.0, 21.934117], [5.853822, 0.0, 26.612915], [6.529931, 1.535, 17.185777], [10.007259, 1.535, 21.872085], [13.487702, 1.535, 26.549993]]}}, "run_times": ["r²SCAN relaxation of a strained layer in the DFT code, 2 runs (20 atoms): 42 to 68 s each on 16 vCPUs (AMD EPYC, Intel Xeon).", "r²SCAN bands and permittivity of a strained layer in the DFT code, 2 runs (20 atoms): 40 to 126 s each on 16 vCPUs (AMD EPYC, Intel Xeon).", "r²SCAN, HSE06, dielectric-dependent hybrid and spin–orbit levels of a strained layer in the DFT code, 2 runs (20 atoms): 45 to 61 s each on 16 vCPUs (AMD EPYC).", "r²SCAN relaxation of the superlattice (120 atoms): 172 s on 16 vCPUs (Intel Xeon)."]}